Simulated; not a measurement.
{"formula": "CaGeO3", "space_group": "P-1", "property": "phonon spectrum", "method": {"name": "harmonic phonons by finite displacements in r²SCAN", "program": "The DFT code for the forces and phonopy 4.13 for the interpolation, with our own scripts for the force constants and sums", "known_error": "In our tests of r²SCAN on insulators without moments, the highest optical frequency at Γ, without any longitudinal shift, was typically 1.3% from the measured one (91 crystals) and the entropy at 298 K 1.2% (62), with nine in ten within about 6 and 4%, but one soft polar mode was 30% too low."}, "notes": ["The force constants are from frozen waves at 8 distinct wavevectors, on a superlattice that is at least 14 Å across.", "The LO–TO splitting is from Born charges and ε∞ found by perturbation theory with r²SCAN.", "The optical frequencies at Γ are without the shift of the longitudinal modes.", "The sums over the modes are given whether or not the crystal survives to each temperature, and leave out anharmonicity and thermal expansion.", "An instability between the calculated wavevectors could be missed, as could a weak one to a uniform strain.", "The Debye temperature is that of a Debye spectrum with the same mean frequency, and can lie far from the usual one, which rests on the sound waves.", "The dispersion's lines are in the reciprocal axes of the conventional cell, and run from Γ up to the wave that doubles the primitive cell. A point with * is interpolated, which is least sure for the lowest branches, and can make a real mode imaginary. At ζ = 0 the longitudinal modes have their shift for that direction.", "Wavevectors q are in the reciprocal axes of the conventional cell.", "The remaining notes are on the crystal's structure and ground state.", "A real form can lie above another if it is made at high pressure or temperature. DFT can also misrank two forms, as r²SCAN puts rutile above anatase, and hcp Co above bcc.", "The gap in r²SCAN is typically 20 to 30% too narrow, by our tests."], "values": {"has_imaginary_modes": false, "highest_frequency_cm-1": 957, "optical_frequencies_at_gamma_cm-1": [63, 74, 80, 81, 97, 120, 121, 130, 130, 138, 139, 145, 146, 147, 151, 157, 172, 173, 176, 187, 192, 197, 204, 208, 214, 216, 217, 226, 230, 236, 238, 244, 244, 256, 262, 267, 269, 274, 276, 278, 291, 298, 299, 305, 308, 314, 315, 326, 327, 328, 339, 345, 350, 355, 356, 360, 372, 384, 390, 400, 403, 430, 431, 453, 472, 514, 522, 531, 534, 733, 738, 749, 757, 771, 776, 776, 785, 806, 808, 809, 813, 828, 852, 865, 869, 942, 943], "highest_longitudinal_frequency_at_gamma_cm-1": 956, "frequencies_at_zone_boundary_cm-1": {"q = (0, 0, 1/2)": [41, 60, 64, 67, 81, 90, 91, 99, 105, 110, 114, 135, 138, 140, 141, 152, 152, 158, 158, 159, 165, 172, 178, 188, 193, 197, 208, 217, 223, 224, 230, 233, 234, 244, 246, 255, 262, 263, 268, 272, 276, 277, 284, 288, 296, 297, 299, 302, 317, 318, 326, 328, 339, 341, 348, 354, 355, 359, 364, 380, 389, 398, 403, 407, 428, 441, 466, 471, 514, 522, 532, 538, 737, 741, 750, 758, 776, 776, 785, 790, 804, 808, 810, 813, 836, 864, 873, 898, 941, 943], "q = (1/2, 0, 0)": [59, 66, 68, 69, 78, 94, 96, 117, 125, 127, 128, 131, 133, 138, 142, 152, 158, 170, 176, 178, 183, 184, 191, 194, 198, 203, 208, 213, 215, 219, 221, 230, 230, 237, 243, 244, 256, 257, 263, 267, 267, 279, 285, 291, 292, 303, 304, 308, 309, 313, 330, 331, 335, 336, 343, 350, 352, 354, 361, 370, 383, 394, 399, 418, 434, 436, 463, 465, 518, 524, 531, 552, 745, 745, 751, 759, 776, 777, 785, 793, 808, 809, 817, 837, 837, 850, 873, 875, 942, 943], "q = (0, 1/2, 0)": [60, 66, 71, 74, 83, 89, 97, 100, 106, 110, 111, 127, 130, 133, 138, 141, 151, 155, 157, 162, 165, 177, 185, 191, 198, 201, 209, 214, 224, 226, 228, 228, 240, 241, 249, 249, 260, 263, 264, 267, 272, 276, 281, 283, 294, 296, 305, 313, 316, 323, 324, 326, 332, 333, 352, 357, 369, 370, 373, 388, 388, 390, 408, 410, 444, 451, 454, 458, 524, 527, 529, 541, 736, 736, 756, 760, 774, 779, 786, 789, 806, 815, 820, 835, 844, 849, 857, 858, 946, 957], "q = (0, 1/2, 1/2)": [63, 63, 69, 72, 83, 88, 94, 99, 102, 104, 107, 117, 121, 124, 138, 142, 155, 158, 170, 174, 183, 185, 189, 189, 198, 200, 211, 217, 221, 222, 227, 234, 234, 240, 248, 251, 258, 259, 262, 271, 272, 278, 279, 282, 290, 293, 310, 315, 318, 323, 327, 333, 336, 340, 344, 347, 357, 358, 379, 383, 392, 396, 408, 410, 439, 441, 458, 460, 517, 528, 535, 536, 739, 740, 756, 758, 769, 770, 790, 793, 807, 814, 823, 828, 846, 847, 858, 871, 944, 954], "q = (1/2, 1/2, 1/2)": [66, 67, 81, 88, 89, 91, 103, 107, 111, 113, 120, 125, 137, 144, 147, 158, 165, 167, 175, 176, 182, 188, 190, 196, 205, 208, 212, 214, 219, 220, 226, 226, 234, 238, 245, 249, 249, 254, 258, 261, 262, 277, 277, 283, 291, 296, 299, 305, 318, 320, 322, 324, 332, 333, 347, 352, 361, 362, 371, 387, 390, 395, 409, 414, 428, 444, 453, 456, 523, 533, 535, 537, 740, 742, 758, 761, 764, 769, 791, 791, 805, 817, 828, 832, 850, 855, 858, 862, 947, 948], "q = (1/2, 0, 1/2)": [68, 86, 87, 87, 90, 95, 106, 113, 114, 116, 125, 126, 131, 138, 141, 148, 151, 164, 170, 176, 182, 186, 192, 197, 204, 209, 211, 213, 215, 220, 226, 232, 236, 237, 240, 248, 248, 253, 255, 264, 272, 272, 277, 288, 290, 298, 311, 314, 316, 321, 326, 328, 337, 339, 343, 348, 349, 351, 363, 373, 389, 390, 412, 414, 438, 444, 456, 464, 518, 524, 536, 541, 750, 751, 759, 762, 776, 776, 782, 784, 796, 802, 808, 815, 843, 866, 879, 885, 942, 942], "q = (1/2, 1/2, 0)": [69, 69, 87, 87, 91, 97, 106, 107, 113, 115, 120, 124, 132, 139, 156, 160, 160, 164, 172, 174, 182, 184, 191, 196, 204, 208, 209, 213, 222, 222, 226, 227, 232, 234, 243, 244, 248, 254, 257, 264, 271, 276, 276, 282, 293, 295, 304, 306, 318, 318, 322, 323, 328, 332, 348, 349, 359, 363, 382, 388, 393, 401, 407, 421, 422, 432, 453, 457, 525, 530, 535, 544, 739, 740, 752, 757, 765, 766, 802, 805, 812, 814, 828, 838, 843, 846, 857, 859, 947, 949]}, "dispersion_cm-1": {"(ζ, 0, 0)": {"ζ = 0": [0, 0, 0, 63, 73, 81, 81, 97, 120, 121, 130, 131, 138, 143, 145, 146, 148, 151, 157, 173, 174, 176, 187, 193, 197, 205, 209, 214, 217, 217, 226, 233, 238, 240, 244, 244, 256, 262, 267, 274, 275, 277, 291, 292, 299, 299, 305, 311, 315, 320, 327, 328, 331, 340, 345, 352, 355, 360, 372, 375, 385, 389, 400, 417, 430, 436, 454, 472, 514, 522, 531, 550, 733, 749, 751, 757, 776, 776, 785, 806, 807, 809, 810, 828, 839, 854, 869, 875, 942, 943], "ζ = 1/4*": [31, 37, 70, 74, 77, 78, 92, 112, 119, 122, 125, 131, 135, 140, 144, 147, 153, 161, 165, 176, 177, 183, 190, 194, 197, 201, 204, 212, 217, 221, 223, 234, 237, 238, 245, 247, 251, 261, 263, 272, 274, 279, 283, 289, 299, 303, 305, 306, 314, 317, 327, 328, 332, 339, 344, 351, 353, 360, 363, 374, 384, 392, 399, 417, 431, 437, 456, 471, 516, 523, 531, 551, 738, 748, 750, 758, 776, 776, 786, 798, 808, 809, 815, 831, 841, 851, 871, 875, 942, 943], "ζ = 1/2": [59, 66, 68, 69, 78, 94, 96, 117, 125, 127, 128, 131, 133, 138, 142, 152, 158, 170, 176, 178, 183, 184, 191, 194, 198, 203, 208, 213, 215, 219, 221, 230, 230, 237, 243, 244, 256, 257, 263, 267, 267, 279, 285, 291, 292, 303, 304, 308, 309, 313, 330, 331, 335, 336, 343, 350, 352, 354, 361, 370, 383, 394, 399, 418, 434, 436, 463, 465, 518, 524, 531, 552, 745, 745, 751, 759, 776, 777, 785, 793, 808, 809, 817, 837, 837, 850, 873, 875, 942, 943]}, "(0, ζ, 0)": {"ζ = 0": [0, 0, 0, 63, 73, 81, 81, 97, 120, 122, 130, 131, 138, 139, 145, 146, 148, 151, 157, 173, 173, 178, 187, 192, 197, 206, 209, 214, 217, 217, 226, 230, 236, 238, 244, 245, 256, 262, 267, 270, 275, 277, 280, 291, 299, 299, 307, 314, 315, 325, 327, 327, 328, 345, 350, 354, 355, 360, 372, 378, 389, 400, 402, 430, 431, 444, 457, 472, 522, 527, 531, 540, 733, 738, 754, 757, 771, 776, 785, 805, 806, 809, 813, 828, 834, 854, 866, 869, 943, 956], "ζ = 1/4*": [36, 42, 67, 71, 76, 82, 91, 101, 108, 118, 121, 123, 130, 133, 138, 144, 149, 152, 155, 171, 180, 181, 183, 193, 199, 202, 211, 213, 218, 222, 227, 230, 233, 240, 246, 252, 254, 259, 264, 270, 273, 279, 283, 288, 294, 300, 305, 311, 320, 322, 324, 328, 330, 340, 351, 358, 359, 364, 371, 380, 390, 394, 408, 418, 442, 444, 455, 467, 523, 527, 530, 540, 734, 737, 754, 762, 767, 779, 785, 798, 805, 812, 820, 826, 841, 850, 863, 864, 944, 956], "ζ = 1/2": [60, 66, 71, 74, 83, 89, 97, 100, 106, 110, 111, 127, 130, 133, 138, 141, 151, 155, 157, 162, 165, 177, 185, 191, 198, 201, 209, 214, 224, 226, 228, 228, 240, 241, 249, 249, 260, 263, 264, 267, 272, 276, 281, 283, 294, 296, 305, 313, 316, 323, 324, 326, 332, 333, 352, 357, 369, 370, 373, 388, 388, 390, 408, 410, 444, 451, 454, 458, 524, 527, 529, 541, 736, 736, 756, 760, 774, 779, 786, 789, 806, 815, 820, 835, 844, 849, 857, 858, 946, 957]}, "(0, 0, ζ)": {"ζ = 0": [0, 0, 0, 63, 73, 80, 81, 97, 120, 121, 130, 130, 138, 140, 145, 146, 148, 151, 157, 172, 173, 176, 187, 193, 197, 206, 214, 215, 217, 221, 226, 230, 238, 240, 244, 244, 256, 262, 268, 274, 277, 277, 289, 291, 299, 299, 306, 308, 315, 315, 327, 328, 329, 340, 345, 352, 355, 360, 372, 383, 389, 397, 400, 409, 430, 436, 464, 472, 515, 522, 531, 540, 733, 741, 750, 757, 776, 776, 785, 801, 806, 808, 809, 813, 828, 864, 869, 901, 942, 943], "ζ = 1/4*": [25, 39, 63, 64, 75, 79, 89, 98, 110, 113, 115, 133, 135, 140, 143, 147, 150, 156, 159, 171, 173, 177, 186, 192, 195, 198, 208, 215, 223, 224, 228, 230, 236, 237, 242, 252, 260, 261, 271, 271, 275, 283, 287, 289, 296, 299, 301, 306, 312, 321, 325, 329, 333, 341, 344, 350, 360, 361, 368, 378, 391, 398, 401, 409, 428, 439, 465, 472, 514, 522, 531, 539, 735, 741, 750, 757, 776, 776, 785, 795, 805, 809, 810, 812, 833, 864, 871, 899, 941, 943], "ζ = 1/2": [41, 60, 64, 67, 81, 90, 91, 99, 105, 110, 114, 135, 138, 140, 141, 152, 152, 158, 158, 159, 165, 172, 178, 188, 193, 197, 208, 217, 223, 224, 230, 233, 234, 244, 246, 255, 262, 263, 268, 272, 276, 277, 284, 288, 296, 297, 299, 302, 317, 318, 326, 328, 339, 341, 348, 354, 355, 359, 364, 380, 389, 398, 403, 407, 428, 441, 466, 471, 514, 522, 532, 538, 737, 741, 750, 758, 776, 776, 785, 790, 804, 808, 810, 813, 836, 864, 873, 898, 941, 943]}}, "density_of_states": {"bin_width_cm-1": 50, "percent_of_modes": [0, 7, 10, 10, 12, 11, 10, 8, 4, 2, 4, 0, 0, 0, 2, 7, 6, 3, 2, 0]}, "mean_frequency_cm-1": 372, "mean_frequency_by_element_cm-1": {"Ca": 220, "Ge": 300, "O": 447}, "debye_temperature_of_the_mean_frequency_K": 714, "widest_gap_cm-1": 181, "branch_groups": [{"branches": 68, "range_cm-1": [0, 473], "kinetic_energy_percent": {"O": 52, "Ca": 26, "Ge": 22}}, {"branches": 4, "range_cm-1": [514, 552], "kinetic_energy_percent": {"O": 79, "Ge": 20}}, {"branches": 16, "range_cm-1": [733, 901], "kinetic_energy_percent": {"O": 87, "Ge": 13}}, {"branches": 2, "range_cm-1": [941, 957], "kinetic_energy_percent": {"O": 95}}], "zero_point_energy_meV_per_atom": 69.2, "vibrational_free_energy_meV_per_atom": {"50 K": 69, "100 K": 67, "200 K": 58, "298 K": 41, "600 K": -47, "1000 K": -217}, "vibrational_entropy_J_per_K_mol_atoms": {"50 K": 1.3, "100 K": 5.0, "200 K": 13.2, "298 K": 20.0, "600 K": 34.7, "1000 K": 46.8}, "isochoric_heat_capacity_J_per_K_mol_atoms": {"50 K": 2.9, "100 K": 8.3, "200 K": 15.2, "298 K": 18.8, "600 K": 22.8, "1000 K": 24.1}, "isochoric_specific_heat_at_298_K_J_per_g_K": 0.584, "mean_on_site_force_constant_N_per_m": {"Ca": 131, "Ge": 603, "O": 254}, "rms_displacement_along_one_axis_at_298_K_Å": {"Ca": 0.085, "Ge": 0.074, "O": 0.105}, "rms_displacement_along_one_axis_at_0_K_Å": {"Ca": 0.048, "Ge": 0.036, "O": 0.062}, "rms_displacement_by_axis_at_298_K_Å": {"Ca": {"a": 0.084, "b": 0.084, "c": 0.087}, "Ge": {"a": 0.075, "b": 0.072, "c": 0.075}, "O": {"a": 0.11, "b": 0.102, "c": 0.102}}}, "measured": ["Measured: standard entropy 87.4 J/(mol K), or 17.5 J/(K·mol of atoms) (triclinic, 298 K).", "Measured: standard entropy 87.4 J/(mol K) (triclinic, 298 K)."], "structure": {"cell": {"a": 7.301, "b": 7.543, "c": 8.135, "alpha": 103.48, "beta": 94.69, "gamma": 90.11}, "sites": [["Ca", "2i", 0.0305, 0.2536, 0.0124], ["Ca", "2i", 0.2586, 0.9268, 0.7078], ["Ca", "2i", 0.2613, 0.426, 0.7084], ["Ge", "2i", 0.2221, 0.5558, 0.3223], ["Ge", "2i", 0.2251, 0.1063, 0.3184], ["Ge", "2i", 0.4466, 0.7738, 0.0945], ["O", "2i", 0.026, 0.5735, 0.192], ["O", "2i", 0.0278, 0.0239, 0.1883], ["O", "2i", 0.2252, 0.6373, 0.538], ["O", "2i", 0.2304, 0.1267, 0.5321], ["O", "2i", 0.2594, 0.3197, 0.2707], ["O", "2i", 0.2892, 0.7257, 0.9194], ["O", "2i", 0.3165, 0.2292, 0.904], ["O", "2i", 0.4186, 0.6296, 0.2387], ["O", "2i", 0.421, 0.9969, 0.2261]], "relaxed_in": "r²SCAN", "starting_structure": "a measured one from the Crystallography Open Database"}, "ground_state": {"method": "r²SCAN", "program": "dft", "energy_above_hull_meV_per_atom": 12, "magnetic_order": "none"}, "notes_on_the_results": {"notes": ["The zone's boundary is listed only where a wave doubles the cell. The softest mode there has 45% of its kinetic energy on Ge, 28% on Ca and 27% on O, and moves the atoms mostly along a.", "The remaining notes are on the crystal's structure and ground state.", "The crystal lies 12 meV per atom above another structure of this formula, one from the Materials Project in space group I4_1/a."]}, "run_times": {"this_property": ["r²SCAN single point, 415 runs: from 12 s (30 atoms, 32 k-points) to 42 s (60 atoms, 16 k-points) on 16 vCPUs (AMD EPYC), summing to 3.0 h.", "r²SCAN DFPT permittivity and Born charges with their ground state (30 atoms, 24 k-points, further k-points of its own for the field's response): 44 s on 16 vCPUs (AMD EPYC).", "phonopy, phonon spectrum and thermal properties from given force constants (30 atoms): 39 s on 4 vCPUs (Intel Xeon).", "phonopy, phonon density of states from given force constants (30 atoms): 12 s on 4 vCPUs (Intel Xeon).", "phonopy, phonon dispersion from given force constants (30 atoms): 3 s on 4 vCPUs (Intel Xeon).", "Together these used 49 vCPU-hours."]}}